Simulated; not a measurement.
{"formula": "La2Pd4Cu3", "space_group": "Cmce", "property": "Bader charges", "method": {"name": "r²SCAN, with Bader's analysis of the density", "program": "our DFT code", "known_error": "In our tests on over 100 crystals, our DFT code's and VASP's mean charges of an element differed by 0.01 e in the median, and by about 0.3 e at most, in perchlorates, where our DFT code's match a calculation with all the electrons."}, "notes": ["Sites are numbered by element in the order of the structure's list, and are given only where an element's atoms differ by 0.05 e or more.", "A Bader charge is not an oxidation state: in a salt it's usually smaller, and in an alloy it also counts how the atoms share the space.", "Our own script averages the atoms' charges, and gives any maximum of the density on a bond between two like atoms of a non-metal or metalloid to those atoms.", "Electrons between the atoms, as in an electride, count as an atom's unless the density has a maximum there."], "values": {"mean_charges_e": {"La": 1.51, "Pd": -0.68, "Cu": -0.1}, "charges_of_unlike_sites_e": {"Pd1": -0.65, "Pd2": -0.71}, "mean_basin_volumes_Å3": {"La": 20.5, "Pd": 19.6, "Cu": 14.1}}, "structure": {"cell": {"a": 5.505, "b": 15.27, "c": 7.69}, "sites": [["La", "8f", 0, 0.1142, 0.4204], ["Pd", "8e", 0.25, 0.4367, 0.25], ["Pd", "8f", 0, 0.1737, 0.0156], ["Cu", "4a", 0, 0, 0], ["Cu", "8e", 0.25, 0.267, 0.25]], "relaxed_in": "r²SCAN", "starting_structure": "a calculated one from the Alexandria database"}, "ground_state": {"method": "r²SCAN", "program": "our DFT code", "energy_above_hull_meV_per_atom": 59, "magnetic_order": "none"}, "run_times": {"this_property": ["Our DFT code, r²SCAN single point with Bader charges (18 atoms, 320 k-points): 38 s on 16 vCPUs (Intel Xeon)."]}}